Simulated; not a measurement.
{"material": "MoSe₂ on HfS₂", "family": "stacked monolayers of transition-metal dichalcogenides", "design": {"first": "HfS2", "second": "MoSe2"}, "what": "The band offsets of one monolayer on another. The barrier for an electron is the second sheet's conduction edge less the first's, and for a hole the first's valence edge less the second's. Where a sheet's two faces are of different elements, the one named last faces the other sheet. A polar sheet's free structure may be given either way up. No sheet's stability was tested. Structures are Cartesian, in Å.", "method": "Each free sheet is relaxed in r²SCAN+rVV10 within its structure type, after a rough relaxation in PBEsol. Its band edges against the vacuum are HSE06's, with r²SCAN's shift by spin–orbit coupling. A slightly strained common cell, relaxed in r²SCAN+rVV10, adds the dipole that joining makes. It stands for a twisted or incommensurate stack, on which the spacing and binding depend. The sheets' mixing of states and screening of each other are left out, as are excitons, and an alloy is one ordered cell. All is in VASP, without spin polarisation.", "check_against_measurements": {"summary": "Five measured barriers for electrons, all between dichalcogenides of Mo, W or Pt, were missed by 0.07 eV on average, and the difference between two that share a sheet by 0.13 eV, against 0.29 for predicting no change. Three are differences of excitons' energies that neglect their binding, so are probably too small (Baranowski 2017, Catanzaro 2023, Zhao 2024), one is converted from a valence offset (Li 2021, with Goryca 2019's gaps), and the only one from tunnelling spectra was missed by 0.26 eV (Zhang 2025). No polar sheet, no sheet of Zr, Hf or Pd, and no gap or binding energy was checked.", "properties": {"barrier for electrons": {"bar": "missed, with only five measured junctions and four independent changes, where it asks for six of each (their error in a change was 0.13 eV, against 0.29 for predicting none)", "least_change_taken_as_resolved": "0.3 eV"}}, "failed": {"barrier for holes": "an error in a change of 1.12 eV, against a bar of 0.35 and 1.07 for predicting no change, mostly through three doubtful measurements among nine"}}, "first": {"name": "HfS2", "formula": "HfS2", "structure_type": "octahedra, like CdI₂", "edges_against_the_facing_vacuum_eV": {"r2SCAN": {"valence": -6.692, "conduction": -5.065}, "HSE06": {"valence": -6.999, "conduction": -4.911}, "HSE06_with_spin_orbit_shift": {"valence": -6.925, "conduction": -4.918}}, "edges_in_this_cell's_zone": ["Γ", "M"], "gap_eV": 2.007, "least_direct_gap_eV": 2.883, "vacuum_rise_from_far_to_facing_side_eV": 0.0, "before_relaxing": {"symbols": ["S", "Hf", "S"], "cell": [[3.6465, 0.0, 0.0], [-1.82325, 3.157962, 0.0], [0.0, 0.0, 16.877623]], "positions": [[-0.0, 2.105308, 7.0], [0.0, 0.0, 8.438812], [1.82325, 1.052654, 9.877623]]}, "relaxed": {"symbols": ["S", "Hf", "S"], "cell": [[3.628752, 0.0, 0.0], [-1.814376, 3.142591, 0.0], [0.0, 0.0, 16.875097]], "positions": [[-0.0, 2.095061, 7.0], [-0.0, 0.0, 8.437548], [1.814376, 1.04753, 9.875097]]}}, "second": {"name": "MoSe2", "formula": "MoSe2", "structure_type": "trigonal prisms, like MoS₂", "edges_against_the_facing_vacuum_eV": {"r2SCAN": {"valence": -5.551, "conduction": -3.987}, "HSE06": {"valence": -5.744, "conduction": -3.84}, "HSE06_with_spin_orbit_shift": {"valence": -5.643, "conduction": -3.849}}, "edges_in_this_cell's_zone": ["K", "K"], "gap_eV": 1.795, "least_direct_gap_eV": 1.795, "vacuum_rise_from_far_to_facing_side_eV": 0.0, "before_relaxing": {"symbols": ["Se", "Mo", "Se"], "cell": [[3.3536, 0.0, 0.0], [-1.6768, 2.904303, 0.0], [0.0, 0.0, 17.349461]], "positions": [[-0.0, 1.936202, 7.0], [0.0, 0.0, 8.674731], [-0.0, 1.936202, 10.349461]]}, "relaxed": {"symbols": ["Se", "Mo", "Se"], "cell": [[3.307754, 0.0, 0.0], [-1.653877, 2.864599, 0.0], [0.0, 0.0, 17.318361]], "positions": [[-0.0, 1.909733, 7.0], [-0.0, 0.0, 8.65918], [-0.0, 1.909733, 10.318361]]}}, "alignment": "type II, with electrons in HfS₂ and holes in MoSe₂, 0.78 eV apart", "barriers_from_first_into_second_eV": {"electron": 1.019, "hole": -1.231}, "stack": {"principal_strains": [[0.0169, 0.0169], [-0.0161, -0.0161]], "spacing_A": 3.449, "rigid_binding_meV_per_A2": 15.5, "rise_of_second_sheet_by_the_dipole_eV": -0.05, "before_relaxing": {"symbols": ["S", "Hf", "S", "S", "Hf", "S", "S", "Hf", "S", "S", "Hf", "S", "S", "Hf", "S", "S", "Hf", "S", "S", "Hf", "S", "Se", "Mo", "Se", "Se", "Mo", "Se", "Se", "Mo", "Se", "Se", "Mo", "Se", "Se", "Mo", "Se", "Se", "Mo", "Se", "Se", "Mo", "Se", "Se", "Mo", "Se", "Se", "Mo", "Se"], "cell": [[9.76335, 0.0, 0.0], [-4.881675, 8.455309, 0.0], [0.0, 0.0, 23.532458]], "positions": [[4.184292, 0.805267, 7.0], [6.276439, 1.207901, 8.437548], [4.881675, 2.818437, 9.875097], [3.48691, 4.428971, 7.0], [5.579057, 4.831605, 8.437548], [4.184293, 6.442141, 9.875097], [0.697382, 2.013169, 7.0], [2.789528, 2.415803, 8.437548], [1.394764, 4.026338, 9.875097], [2.789528, 8.052675, 7.0], [0.0, 0.0, 8.437548], [8.368586, 1.610535, 9.875097], [-0.0, 5.636873, 7.0], [2.092146, 6.039507, 8.437548], [0.697382, 7.650042, 9.875097], [6.973821, 3.22107, 7.0], [-0.697382, 3.623704, 8.437548], [-2.092146, 5.234239, 9.875097], [-3.486911, 6.844774, 7.0], [-1.394764, 7.247408, 8.437548], [2.092147, 0.402634, 9.875097], [-1.317225, 4.867394, 16.532458], [-2.94445, 5.806873, 14.873278], [-1.317225, 4.867394, 13.214097], [1.937225, 4.867394, 16.532458], [0.31, 5.806873, 14.873278], [1.937225, 4.867394, 13.214097], [5.191675, 4.867394, 16.532458], [3.56445, 5.806873, 14.873278], [5.191675, 4.867394, 13.214097], [0.31, 2.048957, 16.532458], [-1.317225, 2.988436, 14.873278], [0.31, 2.048957, 13.214097], [3.56445, 2.048957, 16.532458], [1.937225, 2.988436, 14.873278], [3.56445, 2.048957, 13.214097], [6.8189, 2.048957, 16.532458], [5.191675, 2.988436, 14.873278], [6.8189, 2.048957, 13.214097], [-2.94445, 7.68583, 16.532458], [0.31, 0.17, 14.873278], [-2.94445, 7.68583, 13.214097], [0.31, 7.68583, 16.532458], [3.56445, 0.17, 14.873278], [0.31, 7.68583, 13.214097], [3.56445, 7.68583, 16.532458], [6.8189, 0.17, 14.873278], [3.56445, 7.68583, 13.214097]]}, "relaxed": {"symbols": ["S", "Hf", "S", "S", "Hf", "S", "S", "Hf", "S", "S", "Hf", "S", "S", "Hf", "S", "S", "Hf", "S", "S", "Hf", "S", "Se", "Mo", "Se", "Se", "Mo", "Se", "Se", "Mo", "Se", "Se", "Mo", "Se", "Se", "Mo", "Se", "Se", "Mo", "Se", "Se", "Mo", "Se", "Se", "Mo", "Se", "Se", "Mo", "Se"], "cell": [[9.76335, 0.0, 0.0], [-4.881675, 8.455309, 0.0], [0.0, 0.0, 23.6293]], "positions": [[4.183223, 0.805427, 7.000564], [6.275738, 1.208768, 8.410713], [4.883459, 2.819025, 9.825065], [3.48644, 4.429648, 7.000307], [5.578702, 4.830976, 8.411038], [4.183086, 6.440175, 9.82367], [0.696909, 2.013337, 7.0], [2.788966, 2.416206, 8.411245], [1.392393, 4.021912, 9.820577], [2.790018, 8.052898, 7.000402], [-0.000143, 0.000288, 8.412211], [8.369097, 1.61083, 9.824926], [-0.000495, 5.636295, 7.001241], [2.093047, 6.040074, 8.410233], [0.700515, 7.650473, 9.814361], [6.97434, 3.220273, 7.000235], [-0.697338, 3.62256, 8.411149], [-2.097065, 5.23702, 9.818916], [-3.487125, 6.845041, 7.000397], [-1.395892, 7.247185, 8.409976], [2.093112, 0.405271, 9.822446], [-1.316675, 4.866552, 16.628476], [-2.943989, 5.804942, 14.949838], [-1.312854, 4.865363, 13.274481], [1.938807, 4.86743, 16.628253], [0.311151, 5.806628, 14.953065], [1.940202, 4.871518, 13.27285], [5.192193, 4.867138, 16.627299], [3.56631, 5.808271, 14.949091], [5.192713, 4.866466, 13.266227], [0.310744, 2.048785, 16.626875], [-1.316539, 2.986843, 14.94865], [0.311947, 2.04929, 13.265946], [3.564635, 2.049454, 16.627475], [1.937551, 2.98901, 14.948513], [3.562452, 2.048061, 13.267798], [6.819146, 2.04945, 16.627351], [5.190945, 2.98846, 14.948076], [6.816279, 2.049607, 13.267406], [-2.944733, 7.685491, 16.627717], [0.310082, 0.170146, 14.947677], [-2.94498, 7.680776, 13.270592], [0.310277, 7.686461, 16.6293], [3.562262, 0.170321, 14.951086], [0.306761, 7.685915, 13.279721], [3.565282, 7.686407, 16.627397], [6.818711, 0.171344, 14.950377], [3.562154, 7.688298, 13.2685]]}}, "run_times": ["r²SCAN+rVV10 relaxation of a free sheet in VASP, on 9×9 k-points (3 atoms): 265 s on 16 vCPUs (Intel Xeon).", "r²SCAN and HSE06 bands of a free sheet in VASP, on 18×18 k-points, 2 runs (3 atoms): 206 to 258 s each on 16 vCPUs (Intel Xeon).", "r²SCAN bands of a free sheet with spin–orbit coupling in VASP, on 36×36 k-points, 2 runs (3 atoms): 449 to 525 s each on 16 vCPUs (AMD EPYC, Intel Xeon).", "r²SCAN+rVV10 relaxation of a free sheet in VASP, on 10×10 k-points (3 atoms): 293 s on 16 vCPUs (Intel Xeon).", "r²SCAN+rVV10 search for the stack's spacing in VASP, on 3×3 k-points (48 atoms): 2,926 s on 16 vCPUs (Intel Xeon).", "r²SCAN+rVV10 relaxation of the stack in VASP, on 3×3 k-points (48 atoms): 2,454 s on 16 vCPUs (Intel Xeon).", "r²SCAN+rVV10 energy and dipole of the stack in VASP, on 3×3 k-points (48 atoms): 1,051 s on 16 vCPUs (AMD EPYC).", "r²SCAN+rVV10 energy and dipole of the stack's lower sheet in VASP, on 3×3 k-points (21 atoms): 821 s on 16 vCPUs (AMD EPYC).", "r²SCAN+rVV10 energy and dipole of the stack's upper sheet in VASP, on 3×3 k-points (27 atoms): 850 s on 16 vCPUs (AMD EPYC)."]}